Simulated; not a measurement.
{"property": "migration barrier of a dopant or an impurity", "host": "GaAs", "host_structure": "zinc-blende", "guest": "Sn", "defect": "interstitial Sn", "charge": 0, "unpaired_electrons": 0, "choice_of_charge": "A rough first look in r²SCAN tried the charges +4, +2 and 0, and set aside +4, for which it had no lowest form that held its carriers. This one was taken as the lowest of the rest over part of the gap. It needn't be the stable one at a given Fermi level.", "definition": "The highest point of the lowest path that was found on which the guest can travel without end in at least one direction, counted from the defect's lowest form (a form is a relaxed local minimum), at a fixed charge and spin. As for diffusion in equilibrium, the path needn't pass through that form, though a guest that starts there has to get out of it first. The guest may take a host atom's site while that atom stays beside it (within 3.3 Å for the lowest form, unless the path has a lower one, and about 4.7 Å on the way, or 0.3 Å more in the larger cell). It leaves out the energy to form the defect, and any trapping at others.", "method": "Plane-wave PAW DFT in our DFT code, on the host's r²SCAN lattice, with the supercell fixed and all atoms free. Forms were relaxed from many starts and joined by climbing-image elastic bands, in r²SCAN at 420 eV, in 64 sites with 2×2×2 k-points. The search then went on from its low forms and hops in 216 sites with one mean-value k-point. In all it took 154 relaxations and 107 bands in r²SCAN. r²SCAN's barrier is from single points on the deciding structures, at 520 eV with 2×2×2 k-points. HSE06's adds to each of those the change from r²SCAN to HSE06 in the 64-site cell, where both relaxed the forms and the bands. HSE06 had no search of its own. The barrier has no spin polarisation. Single points at 420 eV, with the searches' k-points, then tested the lowest form and the highest saddle against r²SCAN's triplet and, if that lay under 2.5 eV above, against a start with opposite spins. Warnings about magnetism can come from those. There is no zero-point, thermal, spin–orbit or added dispersion term.", "known_errors": "Against measured barriers of interstitials, r²SCAN missed 13 in covalent semiconductors, mostly silicon, by 0.11 eV on average (at worst 0.75 too low); 5 of H, Li and He in TiO₂, SnO₂ and In₂O₃ by 0.42 eV on average (at worst 1.15 too low); and 10 loosely measured ones, most in nitrides, by 0.43 eV on average (at worst 1.15 too low). HSE06 did about as well. None was of a halogen or in HfO₂, ZrO₂ or Al₂O₃, and a measured barrier can include trapping or be along a harder direction. The search can miss a lower form or path. A second one, with other random starts and twice the effort, moved 3 of 97 barriers by over 0.1 eV. VASP, on the same structures, came within 0.02 eV of 18 r²SCAN barriers of closed-shell defects in hosts with a gap, on average, and 0.11 at worst.", "doubts": ["Some of these results are doubtful; see the notes after them."], "migration_barrier_eV": {"r2SCAN": 0.74, "HSE06": 0.76}, "r2SCAN_barrier_is_for_travel": "in all three dimensions", "directions": {"about": "These are r²SCAN's as relaxed, and those by extent count from form A. Directions and planes are in the conventional cell, and stand for their equivalents, which together may span more dimensions than one path does. All but the lowest had a lighter search, and so are upper bounds.", "r2SCAN_barriers_by_extent_of_travel_eV": {"in all three dimensions": 0.78}}, "path": {"about": "Structures and energies here are r²SCAN's as relaxed, before the final single points, and energies count from form A. A letter stands for all of a form's copies by symmetry, and a hop may be taken either way. Up to five of the lowest forms are listed, with those on the path. Other atoms than those named may lie well off their sites. A hop's end can differ from its form's energy, since with few k-points the copies do, and since nearly alike structures count as one form.", "forms": {"A": {"r2SCAN_energy_eV": 0.0, "is": "Sn on a site of As, with a displaced As atom 2.7 Å from it. Nearest to the guest are 3 Ga at 2.54 to 2.60 Å, 1 As at 2.66 Å and 1 Ga at 2.98 Å."}, "B": {"r2SCAN_energy_eV": 0.12, "is": "Sn between the sites, with a displaced Ga atom 2.9 Å from it. Nearest to the guest are 3 As at 2.60 to 2.72 Å and 4 Ga at 2.94 to 3.04 Å."}, "C": {"r2SCAN_energy_eV": 0.36, "is": "Sn 0.4 Å from a site of As, with a displaced As atom 2.5 Å from it. Nearest to the guest are 1 As at 2.52 Å, 2 Ga at 2.53 to 2.54 Å and 2 Ga at 2.95 to 2.96 Å."}, "D": {"r2SCAN_energy_eV": 0.37, "is": "Sn on a site of Ga, with a displaced As atom 3.1 Å from it, and a host atom on another element's site. Nearest to the guest are 1 Ga at 2.60 Å, 3 As at 2.61 to 2.66 Å and 1 As at 3.07 Å."}, "E": {"r2SCAN_energy_eV": 0.6, "is": "Sn between the sites. Nearest to the guest are 1 Ga at 2.44 Å, 1 As at 2.61 Å and 1 Ga at 2.70 Å."}, "F": {"r2SCAN_energy_eV": 0.65, "is": "Sn between the sites. Nearest to the guest are 1 Ga at 2.44 Å, 2 As at 2.61 to 2.68 Å and 2 Ga at 2.95 to 2.96 Å."}, "G": {"r2SCAN_energy_eV": 0.67, "is": "Sn between the sites. Nearest to the guest are 1 Ga at 2.53 Å, 1 As at 2.59 Å, 2 Ga at 2.88 Å and 3 As at 2.96 to 3.02 Å."}}, "hops": [{"hop": 1, "between": ["A", "G"], "largest_moves": "As by 2.0 Å, Sn by 1.6 Å and Ga by 1.0 Å", "r2SCAN_energies_along_it_eV": [0.07, 0.12, 0.36, 0.37, 0.42, 0.59, 0.75, 0.69]}, {"hop": 2, "between": ["A", "A"], "largest_moves": "Ga by 1.5 Å and As by 1.0 Å", "r2SCAN_energies_along_it_eV": [0.0, 0.15, 0.53, 0.78, 0.75, 0.78, 0.25, 0.0], "is_the_highest": true}, {"hop": 3, "between": ["C", "A"], "largest_moves": "As by 1.2 Å and Sn by 0.4 Å", "r2SCAN_energies_along_it_eV": [0.36, 0.39, 0.28, 0.1, 0.07]}, {"hop": 4, "between": ["C", "E"], "largest_moves": "Sn by 1.2 Å and As by 1.2 Å", "r2SCAN_energies_along_it_eV": [0.36, 0.41, 0.48, 0.58, 0.61]}, {"hop": 5, "between": ["E", "F"], "largest_moves": "Ga by 0.8 Å and Sn by 0.5 Å", "r2SCAN_energies_along_it_eV": [0.6, 0.61, 0.65, 0.66, 0.65]}, {"hop": 6, "between": ["E", "F"], "largest_moves": "Sn by 1.0 Å and As by 0.9 Å", "r2SCAN_energies_along_it_eV": [0.6, 0.65, 0.65, 0.65, 0.69]}], "a_sequence_of_hops_that_repeats": [1, 1, 2, 3, 4, 5, 6, 4, 3], "at_the_highest_saddle": "Nearest to the guest are 4 Ga at 2.51 to 2.56 Å."}, "r2SCAN_as_relaxed_by_sites_in_the_supercell_eV": {"64": 0.77, "216": 0.78, "64, for the larger cell's form and saddle": 0.74}, "structures": {"about": "The cells are the host's r²SCAN ones. The atoms are those within 4.5 Å of the guest, in Å from it, as r²SCAN relaxed them. The saddle needn't lie beside the lowest form.", "space_group": "F-43m (216)", "conventional_cell_ang": [[5.667, 0.0, 0.0], [0.0, 5.667, 0.0], [0.0, 0.0, 5.667]], "supercell_ang": [[0.0, 0.0, 17.001], [17.001, 0.0, 0.0], [0.0, 17.001, 0.0]], "lowest_form": ["Sn 0.00 0.00 0.00", "Ga 1.47 1.40 1.53", "Ga -1.47 1.44 -1.54", "Ga 1.35 -1.69 -1.44", "As -2.43 -0.41 1.01", "Ga -1.30 -2.38 1.23", "As 2.75 -0.14 -2.81", "As 2.82 2.77 0.00", "As 0.00 2.84 2.85", "As -2.91 2.82 -0.05", "As 2.87 -0.07 2.85", "As -2.87 -0.07 -2.88", "As -0.03 2.83 -2.93", "As 2.86 -2.99 -0.02", "As -0.03 -3.02 -2.93", "As 0.14 -3.14 2.91", "As -2.89 -3.33 -0.29", "As -3.10 0.37 3.13"], "highest_saddle": ["Sn 0.00 0.00 0.00", "Ga 1.32 1.36 1.65", "Ga 1.17 -1.81 -1.36", "Ga -0.76 -1.55 1.89", "Ga -1.89 1.14 -1.31", "As -2.77 -1.29 0.78", "As -0.39 2.55 -2.72", "As 2.53 -0.30 -2.75", "As 2.63 2.69 0.12", "As 2.56 -0.27 3.01", "As -0.31 2.61 2.98", "As 2.55 -3.17 0.11", "As -3.24 2.58 0.12", "As -0.36 -3.14 -2.73", "Ga 3.91 1.13 -1.30", "As -3.26 -0.31 -2.75", "Ga 1.06 3.95 -1.30", "Ga 1.05 1.12 -4.11"]}, "notes_on_the_results": {"doubts": ["The lowest form's or the saddle's largest moves, in the smaller cell and then in HSE06, add up to over 0.8 Å, so HSE06's value is less sure."]}, "warnings_in_any_run_including_those_set_aside": {"cutoff_below_recommended": "The cutoff of 420 eV is below the recommended 500 eV.", "neb_end_point": "The last end point has a residual force of 0.0567 eV/Å, so the barrier from this end point is underestimated.", "barrier_in_doubt": "Irregular forces or failed SCFs left it unclear whether the highest-energy image is a first-order saddle point.", "lost_moment": "An atom or the cell lost its initial magnetic moment."}, "run_times": ["a first look at one charge, with several r²SCAN relaxations side by side, in our DFT code (65 atoms): 710 s on 16 vCPUs (AMD EPYC).", "a stretch of the search, which is many r²SCAN relaxations and elastic bands, in our DFT code, 7 runs (65 atoms): 1,252 to 6,585 s each on 16 vCPUs (AMD EPYC).", "r²SCAN single point, in our DFT code, 2 runs (65 atoms): 58 to 68 s each on 16 vCPUs (AMD EPYC).", "a stretch of the search, which is many r²SCAN relaxations and elastic bands, in our DFT code, 4 runs (217 atoms): 2,252 to 6,998 s each on 32 vCPUs (AMD EPYC).", "r²SCAN single point, at the higher cutoff and on the finer mesh, in our DFT code, 7 runs (217 atoms): 527 to 618 s each on 16 vCPUs (AMD EPYC).", "relaxations in r²SCAN and then in HSE06, in our DFT code, 2 runs (65 atoms): 344 to 383 s each on 16 vCPUs (AMD EPYC).", "elastic bands in r²SCAN and then in HSE06, with their ends' relaxations, in our DFT code, 5 runs (65 atoms): 1,379 to 2,905 s each on 16 vCPUs (AMD EPYC).", "elastic bands in r²SCAN and then in HSE06, with their ends' relaxations, in our DFT code (65 atoms): 1,502 s on 32 vCPUs (AMD EPYC).", "HSE06 single point, in our DFT code (65 atoms): 247 s on 16 vCPUs (AMD EPYC).", "r²SCAN single points that test a closed shell against spin-polarised states, in our DFT code (217 atoms): 832 s on 32 vCPUs (AMD EPYC).", "r²SCAN and HSE06 single points that test a closed shell against spin-polarised states, in our DFT code, 2 runs (65 atoms): 1,639 to 1,806 s each on 16 vCPUs (AMD EPYC)."]}